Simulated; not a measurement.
{"formula": "TiPd3", "space_group": "Pm-3m", "property": "surface energy and work function", "of": {"face": "(1 1 0)", "terminations": ["2 Pd, with TiPd at 1.38 Å beneath it as cut", "TiPd, with 2 Pd at 1.38 Å beneath it as cut"]}, "method": {"name": "r²SCAN on a slab", "program": "dft", "known_error": "In our r²SCAN tests, work functions were 0.2 eV too low on average and up to 0.7 (37 faces of 16 crystals), and five elements' mean surface energies within 21% of measurement; compounds' are untested."}, "notes": ["The surface stress is rough: in our test on one face of a metal, it went from 0.8 to 1.9 N/m with the mesh and the thickness.", "The cut breaks 28.0 Pd–Pd (2.75 Å) and 28.0 Ti–Pd (2.75 Å) bonds per nm², for the two new faces together.", "The slab's two sides differ, so its energy and stress are their means, and any pair of numbers is in the order of the terminations.", "The slab is bare and stoichiometric. A learned potential (PET-OMat) chose its cut and starting positions, from which r²SCAN relaxed it, with its middle held. A reconstruction may have been missed, and no other thickness was tried.", "The remaining notes are on the crystal's structure and ground state.", "A real form can lie above another if it is made at high pressure or temperature. DFT can also misrank two forms, as r²SCAN puts rutile above anatase, and hcp Co above bcc."], "caution": "The crystal's structure or ground state is in some doubt; see the notes after the results.", "values": {"mean_surface_energy_J_per_m2": 2.09, "work_function_eV": [4.34, 3.57], "mean_tensile_surface_stress_averaged_over_directions_N_per_m": 1.0, "outer_atoms_move_out_from_slab_middle_A": [{"Pd": -0.08}, {"Pd": -0.09, "Ti": -0.26}]}, "structure": {"cell": {"a": 3.893}, "sites": [["Ti", "1a", 0, 0, 0], ["Pd", "3c", 0, 0.5, 0.5]], "relaxed_in": "r²SCAN", "starting_structure": "a calculated one from the Materials Project", "slab": {"atoms": 24, "thickness_A": 16.5, "surface_cell": {"a": 3.89, "b": 5.51, "gamma": 90.0}}}, "ground_state": {"method": "r²SCAN", "program": "dft", "energy_above_hull_meV_per_atom": 9, "magnetic_order": "none"}, "notes_on_the_results": {"notes": ["Another cut of this face gives 2.07 J/m².", "The remaining notes are on the crystal's structure and ground state.", "The crystal lies 9 meV per atom above another structure of this formula, one from the Materials Project in space group P6_3/mmc."]}, "run_times": {"this_property": ["The learned potential PET-OMat, first guess at the structure, which DFT may not use (4 atoms): 14 s on 4 vCPUs (AMD EPYC).", "The learned potential PET-OMat, screening and relaxations of candidate slabs, 3 runs (at most 112 atoms): from 32 s (1 face) to 1.8 min (8 faces) on 16 vCPUs, summing to 3.0 min.", "r²SCAN relaxation in a fixed cell, 5 runs (cell with vacuum): from 13 s (16 atoms, 100 k-points, 4 steps) to 53 s (48 atoms, 35 k-points, 5 steps) on 16 vCPUs (AMD EPYC), summing to 2.5 min.", "r²SCAN single point, 4 runs (cell with vacuum): from 12 s (28 atoms, 100 k-points) to 3.2 min (48 atoms, 70 k-points) on 16 vCPUs, summing to 4.7 min.", "r²SCAN single point, 6 runs: from 13 s (4 atoms, 3,332 k-points) to 48 s (16 atoms, 196 k-points, cell with vacuum) on 4 vCPUs (AMD EPYC), summing to 2.9 min.", "Together these used 2.9 vCPU-hours.", "These runs were for 5 cuts of its faces together."]}}